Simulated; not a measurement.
{"formula": "Ca2Pd4InGe3", "space_group": "P-4m2", "property": "orbital make-up of the electronic states", "method": {"name": "r²SCAN, with Löwdin's projections of the states", "program": "our DFT code", "known_error": "In our tests on 61 crystals, our DFT code and VASP agreed within 0.05 eV on a centre and 1 point on a share nine times in ten, but another choice of orbitals often changes a share by 10 to 60% of itself, and typically moves a centre by 0.1 eV, or by 0.3 for an early metal's d and 0.7 for a metal's p."}, "notes": ["Our DFT code projects the states on free atoms' orbitals, made orthogonal by Löwdin's method, and our own script averages over energy, so counts and shares are approximate.", "A shell's centre is the mean energy of the middle 80% of its filled states, over all its element's atoms, and its marks are the means around their 10% and 90% points. Its count includes its share of the bonds, so a formally empty shell has one too.", "Energies are from the Fermi level, and states are counted down to −12 eV, or −17 for In 5s, In 5p, Ge 4s and Ge 4p. A shell may have gaps between its marks, so its centre is a mean and needn't be a level. Weight in a distant band can pull a mark far out, and the centre too.", "Densities of states are of both spins, and are converged to about 5%, except beside narrow peaks and in dips. Those at the Fermi level are averaged over about 0.1 eV, so beside a steep edge they take in its tail.", "The rest of the states lies in shells that aren't named, such as most elements' outer s, or in no orbital, as between the atoms. Most metals' empty p shells aren't projected on, so their neighbours' counts and shares take in part of that weight.", "The empty d shell of Ca is projected on for the shares, and not for the counts.", "The d shell of Ca is wide enough to take in part of the neighbours' states, so its weight at the Fermi level can be too high.", "These states are calculated without spin–orbit coupling, which would split In 5p."], "values": {"filled_shells": {"Pd 4d": {"electrons_per_atom": 9.3, "centre_eV": -3.54, "lower_mark_eV": -5.0, "upper_mark_eV": -2.1}, "In 5s": {"electrons_per_atom": 1.2, "centre_eV": -5.83, "lower_mark_eV": -9.0, "upper_mark_eV": -1.3}, "In 5p": {"electrons_per_atom": 2.2, "centre_eV": -3.28, "lower_mark_eV": -8.7, "upper_mark_eV": -0.4}, "Ge 4s": {"electrons_per_atom": 1.5, "centre_eV": -8.85, "lower_mark_eV": -10.2, "upper_mark_eV": -2.6}, "Ge 4p": {"electrons_per_atom": 3.1, "centre_eV": -3.17, "lower_mark_eV": -5.5, "upper_mark_eV": -0.4}}, "states_at_the_fermi_level_per_eV_per_atom": 0.45, "mean_states_per_eV_per_atom_in_ranges_from_the_fermi_level": {"−1.5 to 0 eV": 0.44, "−0.3 to 0 eV": 0.51, "0 to 0.3 eV": 0.45, "0 to 1.5 eV": 0.4}, "shares_at_the_fermi_level_percent": {"Ge 4p": 36, "Pd 4d": 24, "Ca 3d": 17, "In 5p": 11, "Ge 4s": 3, "In 5s": 1, "the rest": 8}, "states_at_the_fermi_level_per_eV_per_atom_of_its_element": {"Ca 3d": 0.39, "Pd 4d": 0.27, "In 5s": 0.057, "In 5p": 0.48, "Ge 4s": 0.039, "Ge 4p": 0.55}}, "structure": {"cell": {"a": 4.273, "c": 10.667}, "sites": [["Ca", "2g", 0, 0.5, 0.2415], ["Pd", "1a", 0, 0, 0], ["Pd", "1b", 0.5, 0.5, 0], ["Pd", "2g", 0, 0.5, 0.6484], ["In", "1c", 0.5, 0.5, 0.5], ["Ge", "1d", 0, 0, 0.5], ["Ge", "2g", 0, 0.5, 0.8768]], "relaxed_in": "r²SCAN", "starting_structure": "a calculated one from the Alexandria database"}, "ground_state": {"method": "r²SCAN", "program": "our DFT code", "energy_above_hull_meV_per_atom": 39, "magnetic_order": "none"}, "notes_on_the_results": {"notes": ["Within 1.5 eV of the Fermi level the density of states, per eV and atom and averaged over about 0.1 eV, is highest (0.62) at −0.50 eV. Within 1.5 eV of the Fermi level it is lowest (0.32) at +1.45 eV."]}, "run_times": {"this_property": ["Our DFT code, r²SCAN single point with density of states, 2 runs (10 atoms, 256 k-points, 1,350-point k-mesh for the density of states): 30 to 31 s each on 16 vCPUs (AMD EPYC).", "Of these, the runs added for the analysis of the shells (methods run: r²SCAN) used 8.3 vCPU-minutes.", "Of these, the runs added for the analysis of the Fermi level (methods run: r²SCAN) used 8.0 vCPU-minutes.", "A calculation may also rest on runs that weren't added for it."]}}